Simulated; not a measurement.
{"series": "Core levels after a step on several surfaces: first Si₂Cl₆ dissociates at its bond to SiCl₃; and in this step the fragment gives Cl to the face", "what_changes": "the surface", "about": "These values are gathered from the members' own records, and the series may have further members that aren't given here. A pair of members is compared in the methods that have both. The methods disagree on it if two put it in opposite orders, each by more than any stated margin, and it's otherwise too close to tell if one is within that margin. Signs are counted likewise. A percentage is null where the mean size is within the margin. Agreement between methods doesn't show that they're right.", "quantities": [{"quantity": "Si 2p3/2 binding energy from the clean face's vacuum level, in eV", "methods_and_checks": ["Plane-wave PAW DFT in VASP 6.6.1, as the difference of total energies with and without a core hole, corrected on a surface for the hole's periodic images. Each functional takes the same structure, which r²SCAN+rVV10 in our DFT code relaxed, mostly from a learned potential's proposal. Each element's binding energies are tied to one measured line, so the functionals' agreement on their size shows little, and it's their changes between members that test them. The runs have a frozen core, and on our test molecules r²SCAN's 2p shifts of Al, Si, P and S were on average 6 to 7% larger than all-electron PySCF's, by up to 0.6 eV, and some metals' were off by as large a share or more. A small shift whose initial- and final-state parts nearly cancel can be off by a larger one. A member with unlike atoms of an element gives the sort that its note names. Unless the quantity names an element, that atom can be of another element from one member to the next, as the one that binds comes first. Outside metals each face has its own zero, its vacuum level, so a change of binding energy between faces includes that of their potentials, and spectra wouldn't show it as it stands. Members can differ in their site and coverage, and their own records have the known errors."], "members": [{"member": "bare Ge(100), with buckled dimers (p(2×2))", "note": "2p3/2 of Si in Cl2Si, bonded to 2 Cl, and to 2 Ge of the surface; its sort is unchecked against measurements", "r²SCAN": 105.91, "HSE06": 105.96, "PBEsol": 105.81}, {"member": "bare Si(100), with buckled dimers (p(2×2))", "note": "2p3/2 of Si in Cl2Si, bonded to 2 Cl, and to 2 Si of the surface; its sort is unchecked against measurements", "r²SCAN": 106.23, "HSE06": 106.31, "PBEsol": 106.12}, {"member": "bare monoclinic HfO₂(-111)", "note": "2p3/2 of Si in Cl2Si, bonded to 2 Cl, and to 2 O of the surface; its sort is unchecked against measurements", "r²SCAN": 108.3, "HSE06": 108.38, "PBEsol": 108.09}, {"member": "bare monoclinic ZrO₂(-111)", "note": "2p3/2 of Si in Cl2Si, bonded to 2 Cl, and to 2 O of the surface; its sort is unchecked against measurements", "r²SCAN": 107.24, "HSE06": 107.31, "PBEsol": 107.07}, {"member": "bare wurtzite ZnO(10-10)", "note": "2p3/2 of Si in Cl2Si, bonded to 2 Cl, and to 2 O of the surface; its sort is unchecked against measurements", "r²SCAN": 108.05, "HSE06": 108.13, "PBEsol": 107.79}, {"member": "bare α-Al₂O₃(0001)", "note": "2p3/2 of Si in Cl2Si, bonded to 2 Cl, and to 3 O of the surface; its own record has a doubt; its sort is unchecked against measurements. Its energy was slow to settle, probably as electrons drifted into a level that the hole pulls down, so every functional's value may include some or all of that transfer.", "HSE06": 109.06, "PBEsol": 108.61}, {"member": "bare β-Si₃N₄(0001)", "note": "2p3/2 of Si in Cl2Si, bonded to 2 Cl, and to 3 N of the surface; its own record has a doubt; its sort is unchecked against measurements", "r²SCAN": 109.05, "HSE06": 109.19, "PBEsol": 108.84}]}, {"quantity": "Cl 2p3/2 binding energy from the clean face's vacuum level, in eV", "methods_and_checks": ["Plane-wave PAW DFT in VASP 6.6.1, as the difference of total energies with and without a core hole, corrected on a surface for the hole's periodic images. Each functional takes the same structure, which r²SCAN+rVV10 in our DFT code relaxed, mostly from a learned potential's proposal. Each element's binding energies are tied to one measured line, so the functionals' agreement on their size shows little, and it's their changes between members that test them. The runs have a frozen core, and on our test molecules r²SCAN's 2p shifts of Al, Si, P and S were on average 6 to 7% larger than all-electron PySCF's, by up to 0.6 eV, and some metals' were off by as large a share or more. A small shift whose initial- and final-state parts nearly cancel can be off by a larger one. A member with unlike atoms of an element gives the sort that its note names. Unless the quantity names an element, that atom can be of another element from one member to the next, as the one that binds comes first. Outside metals each face has its own zero, its vacuum level, so a change of binding energy between faces includes that of their potentials, and spectra wouldn't show it as it stands. Members can differ in their site and coverage, and their own records have the known errors."], "members": [{"member": "bare Ge(100), with buckled dimers (p(2×2))", "note": "2p3/2 of Cl, bonded to Ge of the surface; its sort is unchecked against measurements", "r²SCAN": 203.08, "HSE06": 203.01, "PBEsol": 203.03}, {"member": "bare Si(100), with buckled dimers (p(2×2))", "note": "2p3/2 of Cl, bonded to Si of the surface; its sort is unchecked against measurements", "r²SCAN": 204.0, "HSE06": 203.93, "PBEsol": 203.91}, {"member": "bare monoclinic HfO₂(-111)", "note": "2p3/2 of Cl, bonded to Hf of the surface; its sort is unchecked against measurements", "r²SCAN": 203.08, "HSE06": 203.07, "PBEsol": 203.14}, {"member": "bare monoclinic ZrO₂(-111)", "note": "2p3/2 of Cl, bonded to 3 Zr of the surface; its sort is unchecked against measurements", "r²SCAN": 204.23, "HSE06": 204.3, "PBEsol": 204.27}, {"member": "bare wurtzite ZnO(10-10)", "note": "2p3/2 of Cl, bonded to 2 Zn of the surface; its sort is unchecked against measurements", "r²SCAN": 203.41, "HSE06": 203.35, "PBEsol": 203.47}, {"member": "bare α-Al₂O₃(0001)", "note": "2p3/2 of Cl in Cl2Si, bonded to Si, and to Al of the surface; the mean of 1 at 205.21 and 1 at 205.96 in r²SCAN; its sort is unchecked against measurements", "r²SCAN": 205.58, "HSE06": 205.58, "PBEsol": 205.53}, {"member": "bare β-Si₃N₄(0001)", "note": "2p3/2 of Cl in Cl2Si, bonded to Si, and to Si of the surface; its own record has a doubt; its sort is unchecked against measurements", "r²SCAN": 205.85, "HSE06": 205.83, "PBEsol": 205.82}], "agreement": {"margin": 0.1, "all methods": {"on_each_member's_sign": {"agree": 7, "disagree": 0}, "on_each_pair's_order": {"agree": 20, "disagree": 0, "too_close_to_tell": 1}}, "HSE06 against r²SCAN": {"on_each_member's_sign": {"agree": 7, "disagree": 0}, "on_each_pair's_order": {"agree": 20, "disagree": 0, "too_close_to_tell": 1}, "mean_difference": -0.0229, "mean_absolute_difference_as_percent_of_the_mean_size": 0.0, "mean_absolute_difference_in_changes_between_members_as_percent_of_their_mean_size": 4.3}, "PBEsol against r²SCAN": {"on_each_member's_sign": {"agree": 7, "disagree": 0}, "on_each_pair's_order": {"agree": 20, "disagree": 0, "too_close_to_tell": 1}, "mean_difference": -0.00857, "mean_absolute_difference_as_percent_of_the_mean_size": 0.0, "mean_absolute_difference_in_changes_between_members_as_percent_of_their_mean_size": 5.4}}}, {"quantity": "shift from the substrate's own line, of a surface atom that the species has changed, in eV", "methods_and_checks": ["Plane-wave PAW DFT in VASP 6.6.1, as the difference of total energies with and without a core hole, corrected on a surface for the hole's periodic images. Each functional takes the same structure, which r²SCAN+rVV10 in our DFT code relaxed, mostly from a learned potential's proposal. Each element's binding energies are tied to one measured line, so the functionals' agreement on their size shows little, and it's their changes between members that test them. The runs have a frozen core, and on our test molecules r²SCAN's 2p shifts of Al, Si, P and S were on average 6 to 7% larger than all-electron PySCF's, by up to 0.6 eV, and some metals' were off by as large a share or more. A small shift whose initial- and final-state parts nearly cancel can be off by a larger one. A member with unlike atoms of an element gives the sort that its note names. Unless the quantity names an element, that atom can be of another element from one member to the next, as the one that binds comes first. Outside metals each face has its own zero, its vacuum level, so a change of binding energy between faces includes that of their potentials, and spectra wouldn't show it as it stands. Members can differ in their site and coverage, and their own records have the known errors."], "members": [{"member": "bare Ge(100), with buckled dimers (p(2×2))", "note": "3d5/2 of surface Ge bonded to 3 Ge, and to Cl of the species; its sort is unchecked against measurements", "r²SCAN": 0.48, "HSE06": 0.51, "PBEsol": 0.42}, {"member": "bare Si(100), with buckled dimers (p(2×2))", "note": "2p3/2 of surface Si bonded to 3 Si, and to Cl of the species; its sort is unchecked against measurements", "r²SCAN": 0.88, "HSE06": 0.89, "PBEsol": 0.78}, {"member": "bare TiN(100)", "note": "2p3/2 of surface Ti bonded to 5 N, and to Cl of the species; its own record has a doubt; its sort is unchecked against measurements", "r²SCAN": 0.16, "RPBE": 0.13, "PBEsol": 0.13}, {"member": "bare monoclinic HfO₂(-111)", "note": "4f7/2 of surface Hf bonded to 6 O, and to Cl of the species; the mean of 2 at 0.09 and 1 at 0.47 in r²SCAN; its sort is unchecked against measurements", "r²SCAN": 0.22, "HSE06": 0.24, "PBEsol": 0.19}, {"member": "bare monoclinic ZrO₂(-111)", "note": "3d5/2 of surface Zr bonded to 5 O, and to Cl of the species; its sort is unchecked against measurements", "r²SCAN": 0.27, "HSE06": 0.32, "PBEsol": 0.22}, {"member": "bare wurtzite ZnO(10-10)", "note": "2p3/2 of surface Zn bonded to 3 O, and to Cl of the species; its sort is unchecked against measurements", "r²SCAN": 0.25, "HSE06": 0.23, "PBEsol": 0.25}, {"member": "bare α-Al₂O₃(0001)", "note": "1s of surface O bonded to 2 Al, and to Si of the species; its sort is unchecked against measurements", "r²SCAN": 1.89, "HSE06": 1.94, "PBEsol": 1.77}, {"member": "bare β-Si₃N₄(0001)", "note": "1s of surface N bonded to 2 Si, and to Si of the species; the mean of 1 at 0.27 and 1 at 0.88 in r²SCAN; its own record has a doubt; its sort is unchecked against measurements", "r²SCAN": 0.58, "HSE06": 0.62, "PBEsol": 0.55}], "agreement": {"margin": 0.1, "all methods": {"on_each_member's_sign": {"agree": 8, "disagree": 0}, "on_each_pair's_order": {"agree": 21, "disagree": 0, "too_close_to_tell": 7}}, "PBEsol against r²SCAN": {"on_each_member's_sign": {"agree": 8, "disagree": 0}, "on_each_pair's_order": {"agree": 21, "disagree": 0, "too_close_to_tell": 7}, "mean_difference": -0.0525, "mean_absolute_difference_as_percent_of_the_mean_size": 8.9, "mean_absolute_difference_in_changes_between_members_as_percent_of_their_mean_size": 7.8}, "HSE06 against r²SCAN": {"on_each_member's_sign": {"agree": 7, "disagree": 0}, "on_each_pair's_order": {"agree": 17, "disagree": 0, "too_close_to_tell": 4}, "mean_difference": 0.0257, "mean_absolute_difference_as_percent_of_the_mean_size": 4.8, "mean_absolute_difference_in_changes_between_members_as_percent_of_their_mean_size": 4.7}}}]}